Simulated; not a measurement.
{"formula": "Ba5Ta4O15", "space_group": "P-3m1", "property": "relaxed structure and ground state", "method": {"name": "r²SCAN+D3", "program": "dft", "in_general": "The crystal is relaxed with density functional theory in a plane-wave PAW code, using r²SCAN+D3, with spin. That is r²SCAN, a meta-GGA functional, with the D3(BJ) correction for dispersion forces. DFT starts from a learned potential's guess (PET-MAD or PET-OMat) where that lies near the starting structure, and from the starting structure too where the guess goes far. A few collinear magnetic orders are tried wherever a moment survives, and the relaxation keeps the starting symmetry unless such an order lowers it. All this is at 0 K, for perfectly ordered crystals, without zero-point energy, spin–orbit coupling or a Hubbard U. D3 adds an attraction between pairs of atoms, whose strength goes by their elements and their numbers of neighbours. It is used with Becke–Johnson damping and without its three-body term. D4 has one, but its pair terms differ too, since they depend on charges and have other fitted numbers. In the binding between layers, chains or molecules, that difference outweighed the triples in about half of 38 crystals that we compared. For some elements the pairs' strength can change abruptly with the number of neighbours, which put steps of up to 75 meV per atom in the energies of their measured crystals as we scaled the cells. Such steps turned up with Cr, Mn, Fe, Co, Ni, Ge, Mo, Tc, Ru, Pd, In, Sn, W, Re, Tl and Pb, though seldom with some of them."}, "values": {"volume_Å3_per_atom": 14.24, "density_g_per_cm3": 8.02, "formation_energy_eV_per_atom": -3.355, "band_gap_eV": 3.61, "least_direct_gap_eV": 3.63, "magnetic_order": "none"}, "structure": {"cell": {"a": 5.783, "c": 11.798}, "sites": [["Ba", "1a", 0, 0, 0], ["Ba", "2d", "1/3", "2/3", 0.2116], ["Ba", "2d", "1/3", "2/3", 0.5683], ["Ta", "2c", 0, 0, 0.3144], ["Ta", "2d", "1/3", "2/3", 0.896], ["O", "3e", 0.5, 0, 0], ["O", "6i", 0.1638, 0.8362, 0.3866], ["O", "6i", 0.1686, 0.8314, 0.8089]], "relaxed_in": "r²SCAN+D3", "starting_structure": "a measured one from the Crystallography Open Database", "before_relaxation": {"space_group": "P-3m1", "cell": {"a": 5.789, "c": 11.82}, "sites": [["Ba", "1a", 0, 0, 0], ["Ba", "2d", "1/3", "2/3", 0.2128], ["Ba", "2d", "1/3", "2/3", 0.5696], ["Ta", "2c", 0, 0, 0.3141], ["Ta", "2d", "1/3", "2/3", 0.8971], ["O", "3e", 0.5, 0, 0], ["O", "6i", 0.1641, 0.8359, 0.3841], ["O", "6i", 0.1679, 0.8321, 0.8078]]}}, "measured": ["Measured at 298 K: a = 5.789 Å and c = 11.820 Å (Hojamberdiev et al., Dalton Transactions, 2016; COD 7039792). The relaxed volume is 0.4% smaller. In the measured cell, the relaxed fractional coordinates put every atom within 0.03 Å of its measured place."], "notes_on_the_results": {"notes": ["Relaxed Ba₅Ta₄O₁₅: space group P-3m1, 24 atoms in the primitive cell, 14.24 Å³ per atom, 8.02 g/cm³", "Neighbours: Ba1 and Ba2 have 12 O at 2.67 to 3.00 Å [BaO₁₂ cuboctahedron]. Ba3 has 12 O (3 at 2.73, 6 at 2.94 and 3 at 3.28 Å) [BaO₁₂ anticuboctahedron]. Ta1 has 6 O (3 at 1.85 and 3 at 2.23 Å) [TaO₆ octahedron, uneven bonds, angles 82 to 100°]. Ta2 has 6 O (3 at 1.94 and 3 at 2.07 Å) [TaO₆ octahedron, angles 88 to 95°]. O1 has 2 Ta at 2.07 Å (180° apart) and 4 Ba (2 at 2.89 and 2 at 3.00 Å). O2 has 1 Ta at 1.85 Å and 4 Ba (1 at 2.67, 1 at 2.73 and 2 at 2.94 Å). O3 has 2 Ta at 1.94 and 2.23 Å (171° apart) and 4 Ba (1 at 2.82, 2 at 2.90 and 1 at 3.28 Å). The shortest Ba–Ta distance is 3.55 Å and Ba–Ba 3.71 Å.", "Formation energy: −3.355 eV per atom, from bcc Ba (space group Im-3m), bcc Ta (space group Im-3m) and O₂ molecules.", "Magnetism: no moments survive from a start with parallel spins.", "Band gap (r²SCAN+D3): 3.61 eV, indirect, from A to Γ. At their nearest, the two edges' k-points lie 0.27 Å⁻¹ apart. The least direct gap is 3.63 eV, at A."]}, "run_times": {"this_calculation": ["r²SCAN+D3 single point (24 atoms, 36 k-points, spin-polarised): 14 s on 4 vCPUs (AMD EPYC).", "r²SCAN+D3 single point (24 atoms, 196 k-points): 6 s on 16 vCPUs (AMD EPYC).", "r²SCAN+D3 relaxation (24 atoms, 36 k-points, 7 steps): 5 s on 16 vCPUs (AMD EPYC).", "r²SCAN+D3 single point with band energies (24 atoms, 36 k-points, bands at 46 k-points): 7 s on 16 vCPUs (AMD EPYC).", "r²SCAN+D3 single point with band energies (24 atoms, 36 k-points, bands at 9 k-points): 7 s on 4 vCPUs (AMD EPYC).", "s-dftd3, D3 dispersion energies at several volumes (24 atoms): 1 s on 4 vCPUs (AMD EPYC).", "Together these used 6.3 vCPU-minutes."]}}